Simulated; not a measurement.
{"formula": "CuMn2O5", "space_group": "C2/c", "property": "Bader charges", "method": {"name": "r²SCAN+U (U = 3 eV on Cu and 1.7 eV on Mn), with Bader's analysis of the density", "program": "our DFT code", "known_error": "In our tests on over 100 crystals, our DFT code's and VASP's mean charges of an element differed by 0.01 e in the median, and by about 0.3 e at most, in perchlorates, where our DFT code's match a calculation with all the electrons."}, "notes": ["A Bader charge is not an oxidation state: in a salt it's usually smaller, and in an alloy it also counts how the atoms share the space.", "Our own script averages the atoms' charges, and gives any maximum of the density on a bond between two like atoms of a non-metal or metalloid to those atoms.", "The remaining notes are on the crystal's structure and ground state.", "In our tests on ten oxides and oxychlorides of divalent Cu, the gap in r²SCAN with a U missed measured ones by 0.4 eV on average, and was from 1.0 too narrow to 0.4 too wide.", "r²SCAN+U can choose the wrong magnetic order, or give one to a crystal that really has none.", "Where Cu is beyond divalent, the gap and the moments can be false: r²SCAN with a U gave both to LaCuO₃, whose films are paramagnetic metals (Wang et al., arXiv:2504.07369, 2025)."], "values": {"mean_charges_e": {"Cu": 1.27, "Mn": 2.02, "O": -1.06}, "mean_basin_volumes_Å3": {"Cu": 9.6, "Mn": 6.8, "O": 10.8}}, "structure": {"cell": {"a": 10.372, "b": 4.804, "c": 6.82, "beta": 114.51}, "sites": [["Cu", "4a", 0, 0, 0], ["Mn", "8f", 0.1855, 0.4991, 0.3822], ["O", "4e", 0, 0.339, 0.25], ["O", "8f", 0.1345, 0.1621, 0.9398], ["O", "8f", 0.1979, 0.3176, 0.6338]], "relaxed_in": "r²SCAN+U (U = 3 eV on Cu and 1.7 eV on Mn)", "starting_structure": "a calculated one from the Open Quantum Materials Database"}, "ground_state": {"method": "r²SCAN+U", "program": "our DFT code", "energy_above_hull_meV_per_atom": 82, "magnetic_order": "ferrimagnetic"}, "run_times": {"this_property": ["Our DFT code, r²SCAN+U single point with Bader charges (16 atoms, 240 k-points, spin-polarised): 27 s on 16 vCPUs (AMD EPYC)."]}}